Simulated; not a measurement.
{"formula": "La2ZnTi2O8", "space_group": "P-4m2", "property": "Seebeck coefficient against doping and temperature", "of": {"carriers": "electrons"}, "method": {"name": "Boltzmann equation at a constant relaxation time, on r²SCAN's bands with spin–orbit coupling", "program": "The DFT code and BoltzTraP2 26.3.1", "known_error": "In our only tests with gaps over 1 eV in r²SCAN, on three oxides and TiCoSb, whose gaps reach 2.2 eV, it fell short of all 14 measured coefficients, typically by a third. Our checks add no k-points between the lines that a note describes, so a value can occasionally be off by several times what they show, above all where many bands cross near an edge, as in a supercell."}, "notes": ["Each mass is that of one parabolic band with as many electrons and the same conductivity or Seebeck coefficient.", "While one sign of carrier conducts, the coefficient depends on how the relaxation time changes with energy, and not on its length. The second set of values has scattering in proportion to the density of states, which in doped crystals missed measurements by more, nearly always falling short, and sometimes had the wrong sign.", "The highest power factor is sought among the dopings of 10¹⁷ to 10²¹ per cm³ that give the coefficient the carriers' own sign, and leave the Fermi level within 0.5 eV of the gap.", "Doping only moves the Fermi level in the static crystal's bands, which is crude at 10²¹ per cm³. Phonon drag and polarons are left out, and whether the crystal can be so doped or so heated isn't calculated.", "The remaining notes are on the crystal's structure and ground state.", "The gap in r²SCAN is typically 20 to 30% too narrow, by our tests."], "caution": "Some of these results are doubtful; see the notes after them.", "values": {"net_doping_per_cm3": [1e+18, 1e+19, 1e+20, 1e+21], "seebeck_coefficient_microvolt_per_K": {"300 K": [-571, -373, -176, -29], "600 K": [-631, -433, -235, -58], "900 K": [-666, -468, -270, -83]}, "seebeck_coefficient_with_scattering_by_density_of_states_microvolt_per_K": {"300 K": [-567, -369, -171, -23], "600 K": [-624, -425, -227, -47], "900 K": [-655, -457, -258, -67]}, "seebeck_coefficient_by_axis_microvolt_per_K": {"a": {"300 K": [-571, -373, -176, -29], "600 K": [-631, -433, -235, -58], "900 K": [-666, -468, -270, -83]}, "c": {"300 K": [null, null, null, null], "600 K": [null, null, null, null], "900 K": [null, null, null, -598]}}, "conductivity_over_relaxation_time_1e18_per_ohm_m_s": {"300 K": [0.03, 0.3, 3.0, 25], "600 K": [0.028, 0.28, 2.8, 25], "900 K": [0.027, 0.27, 2.7, 24]}, "conductivity_over_relaxation_time_by_axis_1e18_per_ohm_m_s": {"a": {"300 K": [0.045, 0.45, 4.4, 38], "600 K": [0.043, 0.43, 4.2, 37], "900 K": [0.041, 0.41, 4.0, 36]}, "c": {"300 K": [null, null, null, null], "600 K": [null, null, null, null], "900 K": [null, null, null, 0.00052]}}, "fermi_level_above_the_conduction_band_bottom_eV": {"300 K": [-0.12, -0.06, 0.01, 0.23], "600 K": [-0.28, -0.16, -0.03, 0.22], "900 K": [-0.45, -0.27, -0.08, 0.21]}, "conductivity_mass_in_electron_masses": {"300 K": [0.94, 0.94, 0.95, 1.1], "600 K": [0.99, 0.99, 1.0, 1.1], "900 K": [1.0, 1.0, 1.1, 1.2]}, "seebeck_mass_in_electron_masses": {"300 K": [1.8, 1.8, 1.7, 0.97], "600 K": [1.5, 1.4, 1.4, 0.99], "900 K": [1.3, 1.3, 1.2, 0.97]}, "highest_power_factor_over_relaxation_time_1e10_W_per_m_K2_s": {"300 K": 9.1, "600 K": 17, "900 K": 24}, "doping_at_that_power_factor_per_cm3": {"300 K": 1e+20, "600 K": 2e+20, "900 K": 3e+20}, "seebeck_coefficient_at_that_power_factor_microvolt_per_K": {"300 K": -169, "600 K": -170, "900 K": -172}, "gap_of_these_bands_eV": 2.74}, "structure": {"cell": {"a": 3.69, "c": 12.695}, "sites": [["La", "2g", 0, 0.5, 0.3844], ["Zn", "1a", 0, 0, 0], ["Ti", "2g", 0, 0.5, 0.7942], ["O", "2e", 0, 0, 0.2454], ["O", "2f", 0.5, 0.5, 0.2502], ["O", "2g", 0, 0.5, 0.5741], ["O", "2g", 0, 0.5, 0.9353]], "relaxed_in": "r²SCAN", "starting_structure": "a calculated one from the Materials Project"}, "ground_state": {"method": "r²SCAN", "program": "dft", "energy_above_hull_meV_per_atom": 90, "magnetic_order": "none"}, "notes_on_the_results": {"notes": ["The bands have a gap of 2.74 eV, against a gap of 2.74 eV without spin–orbit coupling. r²SCAN puts empty f bands too low and filled ones too high, so these results would be unreliable if the narrow f bands of La lay near a band edge, which this calculation doesn't tell.", "The sums count the calculated bands' states within 1.2 eV of the band edges, with BoltzTraP2's limit on the Fermi function's argument (fd._FD_XMAX) set to 60. For the second set, our script finds the mean squared velocity at each energy in bins of 0.005 meV, on up to eight randomly shifted k-meshes.", "BoltzTraP2 interpolated the bands from 441 k-points that symmetry leaves distinct, and misses further points near the edges by about 1 meV. The crystal's lattice planes lie up to 12.7 Å apart, so each k-point near a band edge was put on a line of 16 across the zone, at right angles to those planes. As a check, the sums were repeated with lines of half as many, and with a Fourier series that is smoother from one line to the next, each time with other random shifts. That changes the given tables of Seebeck coefficients and conductivities by 4% or less, with a coefficient's size taken as at least 86 μV/K and at most 500. Any that it changes by over 5%, or doesn't give, is null, as is an axis's coefficient wherever its conductivity is. So is any mass or power factor that rests on one, or itself changes by over 10%, or whose best doping isn't settled.", "The values without an axis are for grains of all orientations side by side. It can conduct under 5% as well along c as it does at best, so the coefficient there is of little use."]}, "run_times": {"this_property": ["r²SCAN+SOC single point with band energies, 3 runs (13 atoms, 50 k-points): from 10 s (bands at 36 k-points) to 22 s (bands at 30 k-points) on 16 vCPUs, summing to 48 s.", "r²SCAN+SOC single point with band energies, 2 runs (13 atoms, 50 k-points): 6.2 min (bands at 159 k-points) and 6.9 min (bands at 158 k-points) on 4 vCPUs (Intel Xeon).", "BoltzTraP2, band interpolation and Boltzmann transport, 3 runs (13 atoms, 26 bands): from 34 s (241 irreducible k-points) to 43 s (441 irreducible k-points) on 4 vCPUs (AMD EPYC), summing to 1.9 min.", "Together these used 73 vCPU-minutes."]}}